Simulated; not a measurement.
{"formula": "Mg2CdS3", "space_group": "Fdd2", "property": "barrier to an ion's migration", "of": {"ion": "Mg", "charge": 2, "mechanism": "vacancy", "path": "the easiest"}, "method": {"name": "r²SCAN in a supercell, on paths from nudged elastic bands in the learned potential PET-MAD", "program": "The DFT code, with UPET 0.3.1 and ASE 3.30 for the paths", "known_error": "For doubly charged ions in crystals without moments we have compared only four barriers with measurements, which plain r²SCAN missed by 0.1 to 0.3 eV, three of them too low."}, "notes": ["The barrier is the least energy, above the lowest form of one isolated vacancy, at which the hops that were found join into an endless path. The energy to make the vacancy, its binding to other defects, and zero-point motion are left out.", "The supercell has 72 atoms and repeats every 11.5 Å, with the crystal's lattice held. The vacancy is made by removing Mg²⁺, against a uniform background charge, so no polaron goes with it.", "The potential's own figures and the size corrections come from structures that the learned potential PET-MAD relaxed and DFT didn't. The potential was trained on r²SCAN, and has no notion of charge.", "Each energy has its own size correction, for the strain between the defect and its periodic copies, which the potential finds in a cell of 288 atoms. By a sum over point charges, the charge's interaction with its copies makes the barrier too high by about 0.5 eV divided by the static permittivity, which wasn't calculated.", "An element's sites are numbered in the order in which the structure lists them.", "The search follows a limited number of forms and hops, and can miss a lower path.", "Fixed settings of the search for hops, unless a run says otherwise: BFGS relaxes the defect's forms to 0.015 eV/Å or for 150 steps, whichever comes first. Each hop is first relaxed halfway along, in up to 5 of the roomiest ways past the atoms in between. Only hops that may bear on a barrier, and a few more, get a band, by one of those ways. Another way gets one only if its middle lies below that band's top, so a lower way can be missed. A band starts with 5 to 9 images between its ends, and has springs of 1 eV/Å² and the improved tangent. FIRE moves it to 0.3 eV/Å or for 25 steps, and then, with its top image climbing and looser limits for the others, to 0.04 eV/Å or for 80 steps. A band that passes a resting place is split there. A top image that hasn't settled is then moved on its own, by BFGS. A hop is given up if its ends relax to other places, if over 0.12 eV/Å is left on its top image, or if an atom jumps over 2.2 Å between images. In a larger cell BFGS relaxes each form and saddle to 0.01 eV/Å or for 110 steps, with a saddle kept from moving along its unstable mode, or along its band if none is found. It counts as lost there if its fastest atom's distance to one of its 4 nearest neighbours changes by over 0.3 Å. Any band still running 120 minutes into the search is stopped, and so is any relaxation at 180 minutes.", "Fixed settings of the denser bands in PET-MAD: up to 12 hops that still have no saddle, and may decide the easiest path or the barrier that was asked for, get such bands from two starts, and keep the lower. Those have 7 to 35 images between their ends, whatever number the run has set, and springs of 5 eV/Å². FIRE moves them whole for up to 250 steps, and only then do their top images climb, by BFGS. They are given up 220 minutes into the search, and in this potential the search's other two limits on time are 180 minutes longer than usual.", "Fixed settings of DFT's correction of a hop: it takes up to 10 quasi-Newton steps, which start from the potential's force constants and move no atom over 0.2 Å. They end once the next is predicted to change the energy by under 0.02 eV, or 0.06 after the last that is allowed, and that change is added. A saddle whose first forces reach 0.15 eV/Å (rms) is also tested by a step off it, if any step is left.", "The remaining notes are on the crystal's structure and ground state.", "The gap in r²SCAN is typically 20 to 30% too narrow, by our tests."], "structure": {"cell": {"a": 8.102, "b": 24.308, "c": 11.464}, "sites": [["Mg", "8a", 0, 0, 0], ["Mg", "8a", 0, 0, 0.4994], ["Mg", "16b", 0.0008, 0.166, 0.4989], ["Cd", "16b", 0.0007, 0.3319, 0.4992], ["S", "16b", 0.0003, 0.2464, 0.3703], ["S", "16b", 0.0077, 0.0814, 0.8751], ["S", "16b", 0.0073, 0.4171, 0.8775]], "relaxed_in": "r²SCAN", "starting_structure": "a calculated one from the Alexandria database"}, "values": {"barrier_eV": 0.81, "path_crosses_the_crystal": "along ⟨101⟩, or along a like direction in a separate row", "hops_calculated_in_DFT": [{"between": "Mg3 and Mg3", "length_Å": 4.03, "saddle_above_the_lowest_form_eV": 0.81}, {"between": "Mg2 and Mg1", "length_Å": 4.05, "direction": "along a", "saddle_above_the_lowest_form_eV": 0.81}, {"between": "Mg2 and Mg3", "length_Å": 4.03, "direction": "along b", "saddle_above_the_lowest_form_eV": 0.83}, {"between": "Mg2 and Mg3", "length_Å": 4.06, "saddle_above_the_lowest_form_eV": 0.86}, {"between": "Mg2 and Mg3", "length_Å": 4.06, "saddle_above_the_lowest_form_eV": 0.89}, {"between": "Mg1 and Mg3", "length_Å": 4.05, "saddle_above_the_lowest_form_eV": 0.95}], "energy_above_the_lowest_form_eV": {"Mg2": 0.0, "Mg3": 0.02, "Mg1": 0.02}, "neighbours_of_the_moving_ion": {"at_the_limiting_saddle": "4 S at 2.33 to 2.72 Å, 1 more S at 2.82 Å and 1 Cd at 3.25 Å", "nearest_other_atom_there": "Mg at 3.23 Å", "nearest_S_there_had_they_not_moved": "2.07 to 2.96 Å", "nearest_S_when_it_is_on_its_lattice_site": "4 at 2.45 Å"}, "size_correction_in_the_barrier_eV": -0.02, "by_the_learned_potential_alone": {"barrier_eV": 0.82, "energies_along_the_limiting_hop_without_size_correction_eV": [0.01, 0.23, 0.67, 0.85, 0.85, 0.85, 0.71, 0.24, 0.01], "limiting_hop_bows_by_Å": 0.7}}, "ground_state": {"method": "r²SCAN", "program": "dft", "energy_above_hull_meV_per_atom": 21, "magnetic_order": "none"}, "notes_on_the_results": {"notes": ["As the potential relaxes it, without DFT, the vacancy is lowest at Mg1. It is 0.01 eV higher at Mg2 and 0.01 eV higher at Mg3.", "For the lowest vacancy, the other forms and 2 of the other saddles, DFT's energy is that of a structure which the potential relaxed and DFT didn't, since DFT's forces on it were already small.", "On the potential's vacancy and saddle, r²SCAN found forces of 0.06 eV/Å (rms). Relaxing the saddle in r²SCAN moved atoms by up to 0.05 Å. That took 1 step for the saddle.", "Of 13 candidate hops, the potential has a finished band for 7. With no correction for the cell's size, it has the limiting hop's top at 0.85 eV. The lowest hop that this calculation left to the potential is one from Mg1 to Mg3, of 4.07 Å, with its top at 0.92 eV. Those with no finished band include one from Mg1 to Mg3, of 5.71 Å, whose roughly relaxed middle lies at 1.46 eV.", "Joining hops into one network in all three directions takes 0.83 eV, by a calculation that rests partly on structures which only the potential relaxed.", "In the supercell the potential has 0.85 eV for the saddle that limits its own easiest path, and on the same structures, with no atom moved, a second potential, PET-OMat, has 0.72 eV."]}, "run_times": {"this_property": ["The learned potential PET-MAD, relaxations and nudged elastic bands for a vacancy's hops, then single points of the smaller cell in PET-OMat (71 atoms, at least 7 paths, minima and saddles relaxed again with 287 atoms): 3.5 min on 16 vCPUs (Intel Xeon).", "The learned potential PET-MAD, finite-difference Hessian to precondition DFT's steps, 9 runs (71 atoms): 42 to 81 s each on 4 vCPUs, summing to 7.2 min.", "r²SCAN single point, 13 runs (71 atoms, 1 k-point, charged cell): 24 to 36 s each on 4 vCPUs (AMD EPYC), summing to 6.0 min.", "Together these used 1.8 vCPU-hours."]}}